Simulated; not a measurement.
{"molecule": "BH3(CO)", "what": "The cross section and rate for the ionisation of carbonyltrihydridoboron by electrons, with its polarisability, in the gas", "formula": "CH3BO", "ligands": {"CO": "carbonyl"}, "about": "Each species is calculated as one molecule in vacuum, in its lowest form found. Molecules are chosen to fill series, and some have never been made.", "series": ["The ions of MH3(CO), in the gas", "The ions of BH3L (L neutral), in the gas", "The ions of BHₙ(CO), in the gas"], "method": {"structure": "The lowest form found of the neutral, a singlet, from starts that the learned potential OrbMol-v2 proposed. It was relaxed in ωB97X-D3(BJ), in PySCF.", "cross_section": "The binary-encounter-Bethe (BEB) model of Kim and Rudd (Phys. Rev. A 50, 3954), a formula with no fitted constant, on the binding and kinetic energies of Hartree–Fock orbitals from PySCF 2.15.1. Those are in def2-TZVP. The level with the largest share (100%) of the orbital that ωB97X-D3(BJ)'s ion lacks is moved to ωB97M-V's vertical ionisation energy, as is any that lies above that, and the others keep Hartree–Fock's energies, which are often too deep. The rates depend strongly on those levels, so they're rougher than the peak. It's the total over all the ions that a collision gives, but leaves out excitation followed by autoionisation. Orbitals of like energies are listed together.", "on_G₀W₀'s_levels": "The same sum, on ωB97X-D3(BJ)'s orbitals in that basis, with their binding energies from PySCF's G₀W₀ (density-fitted, by analytic continuation), and with no level moved. Each estimates a band of the photoelectron spectrum, without spin–orbit coupling, though beyond about 20 eV a real band often breaks up into satellites. Levels that DFT puts deeper than 40 eV only keep DFT's energies, and are marked so. A level's make-up is Löwdin's, in the free atoms' orbitals.", "dipole_and_polarisability": "ωB97M-V without its VV10 term, in PySCF, with all electrons in x2c-TZVPPall and diffuse functions. The polarisability is the electronic part alone, from the dipole in small static fields."}, "checks_against_measurements": ["On 13 measured peak cross sections of main-group molecules (etchants, CO2 and halides of Si, Ga, Ge and Sn), BEB on Hartree–Fock's levels is off by a mean of 1.54 Å² (20.6%), and it misses the limits that were set beforehand (20% in values, 50% in their differences, and 85% of those with the right sign). Its mean signed error is -9.8%, and its largest is 3.71 Å². Its differences between related molecules are 38% off, and 10 of the 11 that are clearly not zero have the right sign. On those 13, BEB on G₀W₀'s levels is off by 22.7%, and misses the limits too. On 7 more (alcohols, oxides of nitrogen and C2H2), which are too few to judge, the two are off by 12.5% and 20.6%, or 16.1% and 19.5% with a rough value for SiMe4.", "The rates, and the cross sections away from the peak, aren't checked.", "On 240 measured photoelectron bands up to 20 eV, of 50 small closed-shell molecules with no metal (matched in order), G₀W₀ is off by a mean of 0.24 eV (1.6%) and at most 1.0 eV, which passes the limit of 3% that was set beforehand. On 58 measured first bands of closed shells, many with heavy atoms, G₀W₀ is off by a mean of 0.15 eV (1.3%) and at most 0.5 eV, which passes the limit of 3% that was set beforehand. Radicals' aren't checked.", "On 16 measured polarisabilities (of hydrides, halides, three metallocenes and OsO4), ωB97M-V is off by a mean of 0.31 Å³ (3.6%), which passes the limit of 6% that was set beforehand, as do its trends. It had no case like this one, so this counts as unchecked."], "vertical_ionisation_energy_eV": {"ωB97M-V": 12.27, "PBE0-D3(BJ)": 12.15, "r²SCAN-D4": 12.09, "B2GP-PLYP-D3(BJ)": 12.18, "CCSD(T)": 12.25}, "Hartree–Fock_orbitals_[binding_eV,kinetic_eV,electrons]": [[12.9, 21.2, 4, "moved to the ionisation energy"], [15.2, 30.2, 2], [18.9, 52.7, 4], [21.7, 59.6, 2], [24.5, 49.2, 2], [42.7, 78.4, 2], [205.7, 296.4, 2], [311.1, 436.1, 2], [563.6, 794.4, 2]], "BEB_cross_section_Å²": {"15 eV": 0.548, "20 eV": 1.69, "30 eV": 3.58, "50 eV": 5.19, "70 eV": 5.59, "100 eV": 5.51, "200 eV": 4.46, "500 eV": 2.66, "1000 eV": 1.63}, "its_peak": {"eV": 78, "Å²": 5.61}, "BEB_rate_coefficient_for_Maxwellian_electrons_m³_per_s": {"kT = 2 eV": {"value": 6.9e-17, "with_the_methods'_highest_and_lowest_ionisation_energies": [6.9e-17, 7.7e-17]}, "kT = 3 eV": {"value": 7.5e-16, "with_the_methods'_highest_and_lowest_ionisation_energies": [7.5e-16, 8.1e-16]}, "kT = 5 eV": {"value": 5.9e-15, "with_the_methods'_highest_and_lowest_ionisation_energies": [5.9e-15, 6.2e-15]}, "kT = 10 eV": {"value": 3.5e-14, "with_the_methods'_highest_and_lowest_ionisation_energies": [3.5e-14, 3.6e-14]}}, "on_G₀W₀'s_levels": {"G₀W₀_levels_[binding_eV,kinetic_eV,electrons,make-up]": [[12.4, 22.8, 4, "44% H 1s, 41% B 2p"], [14.2, 31.1, 2, "38% H 1s, 25% B 2p"], [17.7, 53.2, 4, "65% O 2p, 30% C 2p"], [19.3, 63.4, 2, "57% O 2p"], [21.5, 46.6, 2, "27% C 2s"], [36.8, 79.7, 2, "56% O 2s"], [185.3, 296.1, 2, "99% B 1s", "DFT's"], [284.4, 435.3, 2, "99% C 1s", "DFT's"], [526.7, 793.7, 2, "100% O 1s", "DFT's"]], "BEB_cross_section_Å²": {"15 eV": 0.547, "20 eV": 1.78, "30 eV": 3.85, "50 eV": 5.55, "70 eV": 5.97, "100 eV": 5.88, "200 eV": 4.75, "500 eV": 2.84, "1000 eV": 1.74}, "its_peak": {"eV": 78, "Å²": 6.0}, "BEB_rate_coefficient_for_Maxwellian_electrons_m³_per_s": {"kT = 2 eV": 6.8e-17, "kT = 3 eV": 7.6e-16, "kT = 5 eV": 6.2e-15, "kT = 10 eV": 3.7e-14}, "agreement": "Its first level, at 12.37 eV, is 1% above ωB97M-V's vertical ionisation energy. Its peak is 7% above that on Hartree–Fock's levels, and its rate at kT = 3 eV is 2% above theirs."}, "in_ωB97M-V": {"dipole_moment_D": 1.63, "mean_polarisability_Å³": 5.0}, "atoms_in_ωB97X-D3(BJ)_Å": "B 0.000 0.000 0.000; H 0.169 -1.194 0.075; H -0.092 0.422 -1.129; H 0.719 0.652 0.719; C -1.406 0.212 0.591; O -2.433 0.367 1.024", "run_times": ["ωB97X-D3(BJ) relaxations of a neutral species, with its vibrations, and its single points in four functionals and with spin–orbit coupling, and its ions at that structure, its Hartree–Fock orbitals and its dipole in small fields, in PySCF (6 atoms): 87 s on 4 vCPUs (AMD EPYC).", "ωB97X-D3(BJ) single points of a neutral and its cation, with the neutral's Hartree–Fock orbitals and G0W0 levels, in PySCF (6 atoms): 16 s on 4 vCPUs (AMD EPYC)."]}